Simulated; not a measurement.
{"formula": "Pd2HfIn", "space_group": "P4/mmm", "property": "plasma frequency and Fermi velocity", "method": {"name": "r²SCAN", "program": "The DFT code and BoltzTraP2 26.3.1", "known_error": "In our tests on 28 metals, its plasma frequencies missed the measured ones by 13% in the median and were mostly too high, most of all in the magnets Fe and FeSn, at 1.7 and 2.6 times the measured."}, "notes": ["BoltzTraP2 interpolated the bands from 256 irreducible k-points. The sums over the Fermi surface are at 300 K, without spin–orbit coupling. The plasma frequency is Drude's, unscreened. All electrons are taken to have one mean free path λ, which isn't calculated. Correlations that make electrons heavier are left out."], "structure": {"cell": {"a": 3.369, "c": 6.382}, "sites": [["Pd", "2g", 0, 0, 0.2285], ["Hf", "1c", 0.5, 0.5, 0], ["In", "1d", 0.5, 0.5, 0.5]], "relaxed_in": "r²SCAN", "starting_structure": "a calculated one from the Alexandria database"}, "values": {"plasma_frequency_eV": 4.11, "rms_fermi_velocity_1e5_m_per_s": 4.88, "resistivity_times_mean_free_path_1e-16_ohm_m2": 16.4, "lowest_plasma_frequency_eV": 2.87, "highest_plasma_frequency_eV": 4.61, "resistivity_times_mean_free_path_along_best_axis_1e-16_ohm_m2": 14.2, "resistivity_times_mean_free_path_along_worst_axis_1e-16_ohm_m2": 23.3}, "ground_state": {"method": "r²SCAN", "program": "dft", "energy_above_hull_meV_per_atom": 60, "magnetic_order": "none"}, "notes_on_the_results": {"notes": ["The plasma frequency is 4.61 eV in the ab plane and 2.87 along c, with a root mean square of 4.11. On their own k-mesh, these sums have 0.49 states per eV and atom at the Fermi level.", "The resistivity times λ is 14.2 × 10⁻¹⁶ Ω m² in the ab plane and 23.3 along c, with a harmonic mean of 16.4.", "The remaining notes are on the crystal's structure and ground state.", "The crystal lies 60 meV per atom above another structure of this formula, one from the Materials Project in space group Fm-3m."]}, "run_times": {"this_property": ["r²SCAN single point with band energies, 3 runs (4 atoms, 576 k-points): from 15 s (bands at 108 k-points) to 23 s (bands at 320 k-points) on 4 vCPUs (Intel Xeon), summing to 56 s.", "BoltzTraP2, band interpolation and Boltzmann transport, 2 runs (4 atoms, 4 bands): 11 s (108 irreducible k-points) and 11 s (256 irreducible k-points) on 4 vCPUs (Intel Xeon).", "Together these used 5.2 vCPU-minutes."]}}